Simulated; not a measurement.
{"formula": "TiFeRhSn", "space_group": "F-43m", "property": "optical response and colour of a metal", "method": {"name": "r²SCAN", "program": "dft", "known_error": "In our tests on 21 metals, its reflectance near 633 nm missed the measured one by 4 percentage points in the median, but by 19 to 28 in copper, TiN and AuAl₂, and in an earlier test by 38 in VN."}, "notes": ["The spectrum is that of independent particles, without local fields or spin–orbit coupling. The free electrons' damping isn't calculated, but taken as 0.1 eV. The transitions between bands are smeared by 0.1 eV, and their lifetimes, which would smooth peaks and dips, are left out.", "A reflectance is a flat surface's at normal incidence, and the colour is that of its mirror reflection in daylight. They and ε are means over polarisations. The film is free-standing and has that mean ε, and the sunlight is AM1.5G. The sphere is far smaller than the wavelength, and a value for a range is a mean over photon energy. The dip is the lowest clear local minimum from 390 to 750 nm, and its place is only rough.", "These are the figures of the magnetic order that is given, and can change much with that order. The plasma energy and colour can be far off if the moments are false. Its magnetic order, with its orbitals, has less symmetry than the structure, and so adds to any difference between polarisations. Domains, or warmth, would average that part out.", "The lowest plasmon is taken as the first energy at which ε₁ rises through zero with an ε₂ under 2, or under 5 if that zero is sharp. The strongest peak of energy loss can lie far higher. Over 8 eV ε₁ often grazes zero, so the plasmon can be many eV wide, and another zero could have counted. Its energy hasn't been tested against measurement.", "The remaining notes are on the crystal's structure and ground state.", "r²SCAN puts the magnetic metals Cr, Fe and Co too low in energy beside many of their compounds, so one that has been made can seem unstable, most of all where that element is among its competing phases. r²SCAN puts grey tin, the reference for Sn, about 0.1 eV per atom too far below white tin, the metal (against the real difference in Mehl et al., arXiv:2010.07168). So a metal's formation energy can be about 0.1 eV too high for each Sn atom, as our fit to measured intermetallics also finds, with a wide scatter. That changes its energy above the hull only where elemental Sn is a competing phase.", "r²SCAN can give a metal moments that are too large, or that the real one lacks, and can choose the wrong order."], "caution": "The crystal's structure or ground state is in some doubt; see the notes after the results.", "values": {"unscreened_plasma_energy_of_free_electrons_eV": 2.77, "polarisation_of_plasmon_and_onset": "in the direction in which the crystal conducts best", "lowest_plasmon_eV": 15.89, "interband_onset_eV": null, "reflectance_percent": {"450 nm": 53, "550 nm": 50, "633 nm": 45, "650 nm": 46}, "permittivity_at_633_nm": {"ε1": 8.4, "ε2": 16}, "dip_in_reflectance": {"wavelength_nm": 610, "reflectance_percent": 45}, "interband_ε2": {"0.5 eV": 51, "0.75 eV": 35, "1 eV": 23, "1.25 eV": 23, "1.5 eV": 26, "2 eV": 16, "3 eV": 17, "5 eV": 10}, "colour_CIELAB": {"L*": 76, "a*": -4, "b*": -3, "C*": 6}, "sunlight_absorbed_by_an_opaque_piece_percent": 48, "daylight_through_a_10_nm_film_percent": 21, "width_of_hyperbolic_range_eV": null, "absorption_of_a_small_sphere_in_water_um2_per_um3": {"400 to 700 nm": 11, "700 to 1350 nm": 4.7}, "mean_interband_ε2_from_800_to_2500_nm": 30}, "structure": {"cell": {"a": 6.221}, "sites": [["Ti", "4a", 0, 0, 0], ["Fe", "4c", 0.25, 0.25, 0.25], ["Rh", "4d", 0.75, 0.75, 0.75], ["Sn", "4b", 0.5, 0.5, 0.5]], "relaxed_in": "r²SCAN", "starting_structure": "a calculated one from the Open Quantum Materials Database"}, "ground_state": {"method": "r²SCAN", "program": "dft", "energy_above_hull_meV_per_atom": 45, "magnetic_order": "antiferromagnetic"}, "notes_on_the_results": {"notes": ["The free electrons' plasma energy is 2.77 eV (2.9 along a, 2.9 along b and 2.5 along c). The plasmon is given for light polarised in the direction in which the crystal conducts best. That polarisation's ε₁ first rises through zero at 0.42 eV, but with an ε₂ of 50 that is too damped to count as a plasmon. The lowest zero that is sharp, or has little loss, is the plasmon at 15.89 eV.", "Up to 8 eV, the mean ε₂ of the transitions between bands has local peaks of 51 at 0.5 eV and 24 at 2.4 eV. For light polarised in the direction in which the crystal conducts best, the ε₂ of the transitions between bands is already over 1 at 0.3 eV, the lowest energy that is looked at, so no onset is given. A clear window, in which it stays under 1 just above the plasmon, is looked for only where the plasmon lies under 5 eV.", "At 633 nm, depending on the polarisation, the reflectance runs from 43 to 46%, a contrast of 3 points.", "Between 0.5 and 5 eV, a small sphere of it in water absorbs with its most prominent peak at 1.92 eV, where its cross-section for each volume is 8.5 μm² per μm³ and ε is 6.4 + 18i for the polarisation that absorbs most. By 5 eV that cross-section has risen further, to 52. The sphere's plasmon needs ε₁ near −3.5 and a small ε₂.", "From 7.25 eV to 7.55 eV, ε₁ is negative for one polarisation and positive for another, and that is the widest of several such stretches. But to count as hyperbolic it has to be larger in size than ε₂ in both, and no such range is 0.05 eV wide. Within that stretch it comes nearest at 7.32 eV, where ε is −0.24 + 5.8i along c and 0.23 + 5.6i along b.", "The order of its spins splits polarisations that the structure makes alike, so its contrast between polarisations and any hyperbolic range may owe something to that order, and aren't given as values.", "The remaining notes are on the crystal's structure and ground state.", "In its magnetic order, a distortion strains the crystal by up to 0.4%, which is averaged out in the structure that is given."]}, "run_times": {"this_property": ["r²SCAN single point with independent-particle optics (8 atoms, 720 k-points, 180-point k-mesh for the optics, 128 bands, k·p interpolation between the k-points, spin-polarised): 3.2 min on 4 vCPUs (AMD EPYC)."]}}